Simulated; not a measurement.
{"material": "GdB₂ on α-Ga₂O₃(11-20)", "family": "contacts to zinc oxide and gallium oxide", "design": {"semiconductor": "alpha-Ga2O3", "face": "(11-20)", "contact": "GdB2"}, "name": "GdB₂ on α-Ga₂O₃(11-20)", "semiconductor": "alpha-Ga2O3", "semiconductor_face": "(11-20)", "contact": "GdB2", "contact_structure": "relaxed from COD 1510702", "contact_space_group": "P6/mmm", "spin": "none, so any magnetic order is left out", "terminating_element": null, "segregated_element": null, "method": "Periodic cells of alternating semiconductor and contact, each with two interfaces and its own orientation of the contact, which takes the strain. The learned potential PET-MAD chose each cell's endings and arrangement. Our DFT code then relaxed all but the semiconductor's middle in r²SCAN (PAW, 480 eV). That build's own runs of the bulk crystals set its energies and levels against tables of the crystals' lattices, energies of formation and HSE06 band edges. A barrier joins r²SCAN's Fermi level to the bulk's HSE06 band edges through the electrostatic potential in that middle, with spin–orbit coupling in the valence edge. It and the interface energy are means of the cell's two interfaces. The interface energy is against the bulk semiconductor and the strained contact, whose strain energy is the learned potential's, at the chemical potentials given, which are in the middle of any range that is left free, and against the pure element for any added atoms. That with no reservoir has each cell at the potentials that favour it least, of those that the two crystals allow. A relaxation has settled once its forces are under 0.12 eV/Å and the next step promises under 0.03 eV, or once they are under 0.35 eV/Å and two steps have gained under 0.03 eV.", "check_against_measurements": {"summary": "This method failed its comparison with measurements on such contacts. Against published electron barriers of 28 contacts on ZnO and β-Ga₂O₃, it was 0.57 eV off (root mean square), and 0.28 eV too low on average. The difference between two contacts was 0.75 eV off, which is worse than the 0.25 eV of predicting none, as it makes barriers vary with the metal far more than measured ones do. Compounds and interface energies are unchecked. That comparison came before the search was made to favour stoichiometric faces, and a rerun of most of its cases was still worse than predicting none. The calculated gaps of ZnO and β-Ga₂O₃ are only 2.50 and 4.19 eV, against a measured 3.35 (as quoted in Allen's thesis, University of Canterbury, 2008) and 4.88 (as quoted by Mock et al., Physical Review B 96, 245205, 2017), so hole barriers are probably too low. So these values are this method's, and aren't known to be a real contact's.", "properties": {}}, "notes": ["the 4f electrons of Gd are held in the core, as for a trivalent atom", "every interface is clean and at 0 K; the search lets the outer 3 to 4 Å of each crystal mix, which for a reactive metal can take up most or all of the contact, as that may be only 11 Å thick", "the search is short and can miss the lowest arrangement, and the barriers have no image lowering or band bending", "the k-mesh is shifted to leave out the zone's centre, so states at a band's very edge aren't sampled; a negative barrier means that the Fermi level lies in the band, and its size is rough", "VASP supplied the band edges' small steps from the k-mesh to the true extrema, and the spin–orbit shift", "the learned potential was given Y in place of Gd", "in choosing the cells, any more or less O than a stoichiometric face has was priced at whichever end of the semiconductor's range of chemical potentials favours it least"], "caution": "Some of these results are doubtful; see the notes after them.", "electron_barrier_eV": -0.02, "hole_barrier_eV": 4.64, "hse06_band_gap_eV": 4.62, "interface_energy_J_per_m2": -4.01, "interface_energy_with_no_reservoir_J_per_m2": -0.46, "values_are": "means over the cells", "cells_without_a_result": 0, "barrier_standard_error_eV": 0.27, "barrier_standard_error_is": "from the 0.27 eV by which such a contact's cells usually scatter", "chemical_potentials_against_the_elements_eV": {"Ga": -2.59, "O": -1.72, "Gd": -0.84, "B": -0.42}, "cells": [{"contact_face": "(10-10)", "contact_strains_percent": [5.2, -6.2], "area_angstrom2": 38.7, "formula": "B24Ga32Gd16O56", "electron_barrier_eV": -0.02, "hole_barrier_eV": 4.64, "interface_energy_J_per_m2": -4.01, "rough_electron_barriers_at_the_semiconductors_upper_and_lower_faces_from_the_field_in_its_middle_eV": [0.05, -0.09], "k_mesh": [6, 4, 1], "largest_force_eV_per_angstrom": 0.188, "relaxation_settled": true, "thickest_mixed_layer_angstrom": 1.9, "contact_atoms": 40, "contact_atoms_over_3.6_angstrom_from_the_semiconductors": 20, "structure_from_the_learned_potential": {"lattice_angstrom": [[5.325, 0.0, 0.0], [0.659, 7.264, 0.0], [2.335, 0.077, 36.576]], "species": ["Gd", "Gd", "Gd", "B", "B", "B", "B", "B", "B", "O", "O", "Gd", "Gd", "Gd", "O", "O", "O", "O", "O", "Ga", "Ga", "Ga", "Ga", "O", "O", "O", "O", "O", "O", "Ga", "Ga", "Ga", "Ga", "O", "O", "O", "O", "O", "O", "Ga", "Ga", "Ga", "Ga", "O", "O", "O", "O", "O", "O", "Ga", "Ga", "Ga", "Ga", "O", "O", "O", "O", "O", "O", "Ga", "Ga", "Ga", "Ga", "O", "O", "O", "O", "O", "O", "Ga", "Ga", "Ga", "Ga", "O", "O", "O", "O", "O", "O", "Ga", "Ga", "Ga", "Ga", "O", "O", "O", "O", "O", "O", "Ga", "Ga", "Ga", "Ga", "O", "O", "O", "O", "Gd", "Gd", "O", "O", "Gd", "O", "Gd", "B", "B", "B", "B", "B", "B", "Gd", "Gd", "Gd", "B", "B", "B", "B", "B", "B", "Gd", "Gd", "Gd", "B", "B", "B", "B", "B", "B"], "cartesian_positions_angstrom": [[3.164, 1.677, -15.056], [5.102, 4.156, -14.973], [1.791, 6.578, -14.889], [2.552, 4.091, -14.26], [4.597, 6.549, -14.118], [0.472, 1.752, -14.078], [3.426, 5.414, -13.402], [4.723, 0.597, -13.384], [1.552, 2.99, -13.381], [2.608, 6.083, -12.472], [1.752, 3.006, -11.932], [3.955, 2.77, -11.607], [1.431, 0.778, -11.541], [0.858, 5.037, -11.513], [4.202, 4.611, -10.534], [5.459, 2.0, -10.177], [1.005, 6.716, -10.173], [2.887, 1.588, -9.855], [1.339, 4.313, -9.399], [4.426, 1.226, -8.75], [1.523, 2.524, -8.827], [4.744, 4.556, -8.748], [1.799, 6.155, -8.609], [0.918, 0.724, -7.976], [4.766, 2.924, -7.901], [3.366, 5.533, -7.88], [0.557, 5.476, -7.264], [3.584, 0.715, -7.084], [2.144, 2.927, -7.036], [4.379, 6.244, -6.264], [1.637, 1.068, -6.232], [4.021, 2.576, -6.2], [1.981, 4.65, -6.19], [3.871, 4.365, -5.512], [2.461, 6.537, -5.534], [5.501, 1.82, -5.258], [2.83, 1.808, -4.759], [1.196, 4.338, -4.51], [5.124, 6.556, -4.532], [1.357, 2.582, -3.738], [4.298, 1.05, -3.738], [4.627, 4.682, -3.738], [1.687, 6.214, -3.738], [0.873, 0.713, -2.982], [4.781, 2.919, -2.982], [3.157, 5.448, -2.76], [5.819, 5.448, -2.225], [3.536, 0.713, -2.003], [2.119, 2.919, -2.003], [4.349, 6.214, -1.246], [1.965, 4.682, -1.246], [1.635, 1.05, -1.246], [4.019, 2.582, -1.246], [3.865, 4.345, -0.489], [2.449, 6.551, -0.489], [5.49, 1.816, -0.267], [2.827, 1.816, 0.267], [1.203, 4.345, 0.489], [5.111, 6.551, 0.489], [1.357, 2.582, 1.246], [4.298, 1.05, 1.246], [4.627, 4.682, 1.246], [1.687, 6.214, 1.246], [0.873, 0.713, 2.003], [4.781, 2.919, 2.003], [3.157, 5.448, 2.225], [0.494, 5.448, 2.76], [3.536, 0.713, 2.982], [2.119, 2.919, 2.982], [4.349, 6.214, 3.738], [1.965, 4.682, 3.738], [1.635, 1.05, 3.738], [4.019, 2.582, 3.738], [3.852, 4.336, 4.517], [2.45, 6.551, 4.492], [5.496, 1.848, 4.736], [2.862, 1.821, 5.295], [1.188, 4.345, 5.541], [5.122, 6.562, 5.501], [1.359, 2.556, 6.189], [1.681, 6.209, 6.211], [4.587, 4.683, 6.235], [4.31, 1.064, 6.286], [0.881, 0.728, 6.912], [4.798, 2.944, 7.144], [3.158, 5.516, 7.162], [5.719, 5.528, 7.859], [2.163, 2.812, 8.025], [3.604, 0.749, 8.124], [4.112, 6.198, 8.693], [1.473, 1.032, 8.722], [1.351, 4.258, 8.78], [3.984, 2.514, 8.943], [2.732, 5.134, 9.663], [5.342, 3.593, 9.879], [4.618, 6.529, 10.536], [3.259, 2.358, 10.754], [1.423, 6.468, 10.958], [3.974, 4.454, 11.5], [0.71, 1.034, 12.005], [1.971, 4.786, 12.181], [3.831, 0.912, 12.318], [5.074, 6.029, 13.0], [1.271, 2.905, 12.849], [4.0, 2.954, 14.032], [5.748, 5.569, 14.128], [1.801, 0.597, 14.393], [2.871, 1.801, 14.773], [4.943, 4.151, 14.912], [1.527, 6.668, 15.01], [2.25, 4.225, 15.738], [4.172, 6.631, 15.784], [5.452, 1.794, 15.888], [2.847, 1.777, 16.866], [4.884, 4.215, 16.804], [1.549, 6.61, 16.85], [3.855, 3.007, 17.714], [0.528, 5.423, 17.736], [1.866, 0.57, 17.754], [3.208, 5.418, 18.697], [4.511, 0.568, 18.716], [1.208, 3.003, 18.668], [3.844, 3.008, 19.638], [0.539, 5.414, 19.632], [1.859, 0.584, 19.664], [4.868, 4.209, 20.526], [1.568, 6.599, 20.544], [2.846, 1.803, 20.556]]}, "structure_relaxed_in_r2scan": {"lattice_angstrom": [[5.325, 0.0, 0.0], [0.659, 7.264, 0.0], [2.359, 0.092, 36.742]], "species": ["Gd", "Gd", "Gd", "B", "B", "B", "B", "B", "B", "O", "O", "Gd", "Gd", "Gd", "O", "O", "O", "O", "O", "Ga", "Ga", "Ga", "Ga", "O", "O", "O", "O", "O", "O", "Ga", "Ga", "Ga", "Ga", "O", "O", "O", "O", "O", "O", "Ga", "Ga", "Ga", "Ga", "O", "O", "O", "O", "O", "O", "Ga", "Ga", "Ga", "Ga", "O", "O", "O", "O", "O", "O", "Ga", "Ga", "Ga", "Ga", "O", "O", "O", "O", "O", "O", "Ga", "Ga", "Ga", "Ga", "O", "O", "O", "O", "O", "O", "Ga", "Ga", "Ga", "Ga", "O", "O", "O", "O", "O", "O", "Ga", "Ga", "Ga", "Ga", "O", "O", "O", "O", "Gd", "Gd", "O", "O", "Gd", "O", "Gd", "B", "B", "B", "B", "B", "B", "Gd", "Gd", "Gd", "B", "B", "B", "B", "B", "B", "Gd", "Gd", "Gd", "B", "B", "B", "B", "B", "B"], "cartesian_positions_angstrom": [[3.168, 1.689, -15.041], [4.991, 4.19, -14.967], [1.78, 6.627, -14.884], [2.455, 4.108, -14.25], [4.58, 6.548, -14.065], [0.399, 1.778, -14.045], [3.392, 5.386, -13.34], [4.686, 0.564, -13.319], [1.459, 3.005, -13.382], [2.626, 6.072, -12.379], [1.618, 3.093, -11.936], [3.864, 2.83, -11.603], [1.378, 0.823, -11.551], [0.672, 5.187, -11.602], [4.125, 4.626, -10.442], [5.437, 2.06, -10.148], [0.807, 6.794, -10.059], [2.856, 1.626, -9.816], [1.295, 4.368, -9.387], [4.438, 1.168, -8.797], [1.498, 2.563, -8.828], [4.722, 4.54, -8.711], [1.761, 6.14, -8.607], [0.929, 0.713, -7.946], [4.781, 2.902, -7.877], [3.314, 5.5, -7.803], [0.541, 5.477, -7.209], [3.596, 0.709, -7.061], [2.142, 2.926, -7.01], [4.375, 6.247, -6.252], [1.637, 1.067, -6.242], [4.019, 2.559, -6.211], [1.994, 4.657, -6.198], [3.87, 4.348, -5.478], [2.467, 6.547, -5.491], [5.502, 1.815, -5.232], [2.83, 1.805, -4.731], [1.205, 4.343, -4.492], [5.121, 6.552, -4.502], [1.357, 2.582, -3.738], [4.298, 1.05, -3.738], [4.627, 4.682, -3.738], [1.687, 6.214, -3.738], [0.873, 0.713, -2.982], [4.781, 2.919, -2.982], [3.157, 5.448, -2.76], [5.819, 5.448, -2.225], [3.536, 0.713, -2.003], [2.119, 2.919, -2.003], [4.349, 6.214, -1.246], [1.965, 4.682, -1.246], [1.635, 1.05, -1.246], [4.019, 2.582, -1.246], [3.865, 4.345, -0.489], [2.449, 6.551, -0.489], [5.49, 1.816, -0.267], [2.827, 1.816, 0.267], [1.203, 4.345, 0.489], [5.111, 6.551, 0.489], [1.357, 2.582, 1.246], [4.298, 1.05, 1.246], [4.627, 4.682, 1.246], [1.687, 6.214, 1.246], [0.873, 0.713, 2.003], [4.781, 2.919, 2.003], [3.157, 5.448, 2.225], [0.494, 5.448, 2.76], [3.536, 0.713, 2.982], [2.119, 2.919, 2.982], [4.349, 6.214, 3.738], [1.965, 4.682, 3.738], [1.635, 1.05, 3.738], [4.019, 2.582, 3.738], [3.859, 4.339, 4.496], [2.448, 6.546, 4.477], [5.499, 1.843, 4.703], [2.853, 1.815, 5.264], [1.197, 4.339, 5.506], [5.126, 6.564, 5.463], [1.354, 2.55, 6.192], [1.681, 6.204, 6.218], [4.595, 4.678, 6.232], [4.306, 1.054, 6.269], [0.879, 0.724, 6.897], [4.792, 2.916, 7.064], [3.17, 5.516, 7.14], [5.722, 5.513, 7.782], [2.168, 2.818, 7.998], [3.6, 0.733, 8.08], [4.122, 6.186, 8.701], [1.499, 1.032, 8.726], [1.38, 4.282, 8.759], [4.011, 2.476, 8.915], [2.726, 5.16, 9.646], [5.308, 3.619, 9.742], [4.644, 6.502, 10.52], [3.329, 2.281, 10.681], [1.432, 6.482, 11.065], [4.0, 4.38, 11.492], [0.662, 1.121, 12.047], [1.981, 4.677, 12.131], [3.792, 0.9, 12.39], [5.163, 5.995, 13.003], [1.2, 2.929, 13.082], [3.974, 2.995, 14.157], [5.737, 5.604, 14.221], [1.807, 0.651, 14.585], [2.873, 1.848, 14.875], [4.93, 4.186, 15.034], [1.499, 6.728, 15.126], [2.239, 4.277, 15.889], [4.188, 6.667, 15.984], [5.385, 1.841, 16.065], [2.824, 1.813, 17.056], [4.858, 4.259, 16.973], [1.527, 6.661, 17.026], [3.82, 3.062, 17.854], [0.502, 5.47, 17.882], [1.86, 0.598, 17.906], [3.175, 5.441, 18.86], [4.526, 0.611, 18.894], [1.186, 3.048, 18.821], [3.812, 3.042, 19.814], [0.502, 5.451, 19.806], [1.867, 0.615, 19.818], [4.836, 4.239, 20.667], [1.562, 6.624, 20.673], [2.819, 1.844, 20.697]]}}], "notes_on_the_results": {"notes": ["in cell 1 one or more of the contact's atoms have at least four O neighbours, as in their oxide, which the mixed layer's thickness can miss; the barrier is that of this reacted interface", "in cell 1 the two interfaces together hold much more O than the semiconductor's formula gives, as the search could add and remove atoms; a real contact with less O to draw on could have another barrier", "at electron barriers under 0.27 eV the Fermi level is inside r²SCAN's own conduction band, whose electrons may hold the barrier up", "in its cell the two crystals have mixed, so the interface isn't abrupt: the barrier there is that of the mixed layer found, and not of the contact's own crystal and face, and the interface energy includes the heat of that reaction, as far as this thin cell and short search let it go", "the search could add or remove atoms at the chemical potentials given, as if from a reservoir, and the interface energy includes what that gained; had the two crystals been their only source, with pure elements left over, the same cells would give −0.46 J/m², or less if those elements reacted in turn", "the bulk lattices, and any relaxation that isn't's, with its printed forces, are from older builds, which hold a lanthanide's 4f shell in the core by other PAW files: pslibrary's, with an added f projector"]}, "run_times": ["structure search with the learned potential PET-MAD (128 atoms): 1,270 s on 16 vCPUs (AMD EPYC).", "r²SCAN relaxation in our DFT code (128 atoms): 1,194 s on 16 vCPUs (Intel Xeon).", "r²SCAN single point of a contact's cell in our DFT code (128 atoms): 157 s on 16 vCPUs (Intel Xeon).", "r²SCAN single point of the bulk semiconductor in our DFT code (10 atoms): 3 s on 16 vCPUs (AMD EPYC).", "r²SCAN single points of the bulk references in our DFT code, 6 runs (2 to 12 atoms): 5 to 11 s each on 8 vCPUs (AMD EPYC, Intel Xeon)."]}